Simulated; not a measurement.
{"formula": "VOF", "space_group": "P2_1", "property": "phonon spectrum", "method": {"name": "harmonic phonons by finite displacements in r²SCAN+U", "program": "The DFT code for the forces and phonopy 4.13 for the interpolation, with our own scripts for the force constants and sums", "known_error": "In our tests of r²SCAN on magnetic insulators, mostly with a U, the highest optical frequency at Γ, without any longitudinal shift, was typically 1% from the measured one and at worst 35% (17 crystals), and the entropy, which lacks the spins' part, up to 22% too low (4)."}, "notes": ["The force constants are from frozen waves at 8 distinct wavevectors, on a superlattice that is at least 9 Å across.", "The LO–TO splitting is from Born charges and ε∞ found by perturbation theory with PBEsol+U, on the crystal as relaxed in PBEsol+U, with a U of 2.4 eV on V, so the longitudinal modes and the highest frequency are less sure than the rest.", "The optical frequencies at Γ are without the shift of the longitudinal modes.", "On a superlattice under 10 Å across the displacements may be off by 5% or more, since it has few of the long waves on which they rest.", "The sums over the modes are given whether or not the crystal survives to each temperature, and leave out anharmonicity, thermal expansion and the spins' part.", "An instability between the calculated wavevectors could be missed, as could a weak one to a uniform strain.", "The Debye temperature is that of a Debye spectrum with the same mean frequency, and can lie far from the usual one, which rests on the sound waves.", "The dispersion's lines are in the reciprocal axes of the conventional cell, and run from Γ up to the wave that doubles the primitive cell. A point with * is interpolated, which is least sure for the lowest branches, and can make a real mode imaginary. At ζ = 0 the longitudinal modes have their shift for that direction. On a superlattice under 10 Å across, a low mode with * can be off by half or more, as one was in our test of HfVGe.", "Wavevectors q are in the reciprocal axes of the conventional cell.", "The remaining notes are on the crystal's structure and ground state.", "In our tests on oxides, the gap in r²SCAN with a U missed measured ones by 0.5 eV on average, and was about as often too wide as too narrow.", "r²SCAN+U can choose the wrong magnetic order, or give one to a crystal that really has none."], "values": {"has_imaginary_modes": false, "highest_frequency_cm-1": 730, "optical_frequencies_at_gamma_cm-1": [109, 145, 150, 155, 161, 188, 188, 200, 229, 234, 238, 246, 261, 264, 267, 276, 292, 294, 301, 303, 314, 323, 334, 335, 346, 350, 359, 362, 367, 380, 387, 389, 395, 400, 407, 411, 415, 436, 440, 451, 504, 517, 522, 581, 584, 608, 636, 638, 673, 685, 712], "highest_longitudinal_frequency_at_gamma_cm-1": 729, "frequencies_at_zone_boundary_cm-1": {"q = (0, 0, 1/2)": [71, 72, 78, 80, 132, 138, 151, 154, 213, 221, 224, 225, 229, 238, 240, 246, 251, 254, 263, 267, 285, 290, 323, 327, 329, 334, 343, 343, 348, 354, 355, 373, 374, 393, 393, 394, 410, 411, 415, 421, 433, 434, 504, 512, 553, 554, 579, 608, 638, 644, 659, 669, 700, 707], "q = (1/2, 1/2, 0)": [105, 105, 143, 143, 157, 157, 164, 164, 180, 180, 193, 193, 215, 215, 238, 238, 249, 249, 258, 258, 286, 286, 303, 303, 333, 333, 354, 354, 368, 368, 378, 378, 394, 394, 401, 401, 412, 412, 417, 417, 466, 466, 485, 485, 500, 500, 520, 520, 658, 658, 679, 679, 700, 700], "q = (1/2, 1/2, 1/2)": [122, 122, 128, 128, 147, 147, 188, 188, 201, 201, 207, 207, 211, 211, 223, 223, 242, 242, 256, 256, 275, 275, 294, 294, 322, 322, 346, 346, 363, 363, 386, 386, 392, 392, 401, 401, 430, 430, 439, 439, 448, 448, 485, 485, 499, 499, 520, 520, 650, 650, 690, 690, 696, 696], "q = (1/2, 0, 0)": [132, 138, 147, 150, 168, 169, 173, 178, 189, 190, 192, 200, 221, 225, 232, 237, 240, 259, 263, 271, 290, 292, 296, 318, 324, 330, 333, 345, 346, 362, 362, 380, 396, 397, 402, 404, 408, 416, 422, 429, 442, 460, 475, 494, 520, 545, 555, 581, 614, 637, 642, 693, 722, 728], "q = (0, 1/2, 0)": [137, 137, 147, 147, 170, 170, 176, 176, 185, 185, 198, 198, 220, 220, 240, 240, 248, 248, 262, 262, 288, 288, 315, 315, 325, 325, 339, 339, 364, 364, 371, 371, 397, 397, 404, 404, 412, 412, 426, 426, 444, 444, 476, 476, 515, 515, 544, 544, 633, 633, 680, 680, 729, 729], "q = (1/2, 0, 1/2)": [141, 143, 145, 150, 162, 167, 169, 179, 187, 190, 210, 221, 223, 227, 239, 245, 252, 259, 260, 263, 266, 273, 288, 303, 324, 324, 332, 340, 349, 359, 372, 382, 385, 388, 402, 408, 414, 426, 431, 435, 440, 451, 487, 500, 521, 549, 553, 576, 612, 628, 644, 708, 719, 720], "q = (0, 1/2, 1/2)": [142, 142, 146, 146, 166, 166, 178, 178, 190, 190, 207, 207, 222, 222, 243, 243, 254, 254, 268, 268, 275, 275, 291, 291, 320, 320, 347, 347, 358, 358, 374, 374, 384, 384, 404, 404, 421, 421, 436, 436, 446, 446, 484, 484, 511, 511, 545, 545, 623, 623, 692, 692, 723, 723]}, "dispersion_cm-1": {"(ζ, 0, 0)": {"ζ = 0": [0, 0, 0, 109, 145, 150, 155, 161, 188, 188, 200, 229, 234, 238, 246, 261, 267, 273, 276, 294, 299, 301, 310, 314, 323, 335, 344, 346, 351, 359, 367, 375, 380, 387, 390, 395, 405, 407, 411, 416, 436, 450, 463, 504, 522, 541, 581, 608, 614, 636, 638, 685, 710, 725], "ζ = 1/4*": [72, 93, 118, 134, 151, 154, 166, 168, 181, 188, 191, 225, 227, 236, 246, 247, 259, 262, 274, 278, 287, 300, 308, 316, 321, 331, 335, 347, 355, 358, 364, 379, 388, 392, 395, 402, 408, 412, 415, 418, 442, 456, 463, 501, 521, 543, 570, 599, 611, 635, 640, 688, 717, 727], "ζ = 1/2": [132, 138, 147, 150, 168, 169, 173, 178, 189, 190, 192, 200, 221, 225, 232, 237, 240, 259, 263, 271, 290, 292, 296, 318, 324, 330, 333, 345, 346, 362, 362, 380, 396, 397, 402, 404, 408, 416, 422, 429, 442, 460, 475, 494, 520, 545, 555, 581, 614, 637, 642, 693, 722, 728]}, "(0, ζ, 0)": {"ζ = 0": [0, 0, 0, 109, 145, 150, 155, 161, 188, 188, 200, 229, 234, 238, 246, 264, 267, 267, 287, 292, 294, 303, 304, 314, 328, 334, 339, 349, 359, 360, 362, 367, 381, 389, 389, 395, 400, 407, 413, 415, 440, 451, 451, 507, 517, 528, 582, 584, 628, 636, 669, 673, 712, 729], "ζ = 1/4*": [71, 94, 114, 135, 152, 157, 167, 168, 182, 187, 192, 217, 222, 243, 250, 251, 258, 258, 271, 278, 285, 302, 312, 312, 324, 329, 343, 345, 359, 363, 366, 373, 386, 390, 398, 400, 408, 410, 418, 418, 445, 448, 458, 500, 513, 519, 562, 567, 626, 638, 676, 677, 720, 730], "ζ = 1/2": [137, 137, 147, 147, 170, 170, 176, 176, 185, 185, 198, 198, 220, 220, 240, 240, 248, 248, 262, 262, 288, 288, 315, 315, 325, 325, 339, 339, 364, 364, 371, 371, 397, 397, 404, 404, 412, 412, 426, 426, 444, 444, 476, 476, 515, 515, 544, 544, 633, 633, 680, 680, 729, 729]}, "(0, 0, ζ)": {"ζ = 0": [0, 0, 0, 109, 150, 150, 155, 161, 188, 188, 200, 234, 234, 238, 246, 261, 265, 270, 276, 294, 294, 301, 306, 314, 323, 334, 335, 346, 350, 359, 362, 367, 380, 387, 390, 395, 401, 407, 411, 415, 436, 440, 504, 515, 522, 581, 584, 608, 628, 638, 649, 673, 685, 713], "ζ = 1/4*": [37, 38, 78, 112, 114, 119, 161, 191, 194, 210, 212, 219, 230, 238, 241, 246, 260, 266, 270, 277, 295, 305, 309, 318, 327, 333, 342, 343, 349, 355, 361, 368, 376, 390, 393, 394, 404, 410, 413, 419, 435, 438, 504, 513, 533, 573, 580, 608, 632, 645, 655, 668, 693, 711], "ζ = 1/2": [71, 72, 78, 80, 132, 138, 151, 154, 213, 221, 224, 225, 229, 238, 240, 246, 251, 254, 263, 267, 285, 290, 323, 327, 329, 334, 343, 343, 348, 354, 355, 373, 374, 393, 393, 394, 410, 411, 415, 421, 433, 434, 504, 512, 553, 554, 579, 608, 638, 644, 659, 669, 700, 707]}}, "density_of_states": {"bin_width_cm-1": 40, "percent_of_modes": [0, 1, 2, 6, 10, 9, 9, 7, 9, 10, 10, 4, 5, 4, 1, 2, 3, 5, 1]}, "mean_frequency_cm-1": 356, "mean_frequency_by_element_cm-1": {"V": 298, "O": 458, "F": 312}, "debye_temperature_of_the_mean_frequency_K": 683, "widest_gap_cm-1": 0, "zero_point_energy_meV_per_atom": 66.2, "vibrational_free_energy_meV_per_atom": {"50 K": 66, "100 K": 65, "200 K": 58, "298 K": 44, "600 K": -37, "1000 K": -199}, "vibrational_entropy_J_per_K_mol_atoms": {"50 K": 0.5, "100 K": 3.1, "200 K": 10.6, "298 K": 17.5, "600 K": 32.6, "1000 K": 44.8}, "isochoric_heat_capacity_J_per_K_mol_atoms": {"50 K": 1.6, "100 K": 6.7, "200 K": 15.1, "298 K": 19.3, "600 K": 23.2, "1000 K": 24.3}, "isochoric_specific_heat_at_298_K_J_per_g_K": 0.673, "mean_on_site_force_constant_N_per_m": {"V": 321, "O": 229, "F": 123}, "rms_displacement_along_one_axis_at_298_K_Å": {"V": 0.063, "O": 0.077, "F": 0.088}, "rms_displacement_along_one_axis_at_0_K_Å": {"V": 0.038, "O": 0.054, "F": 0.058}, "rms_displacement_by_axis_at_298_K_Å": {"V": {"a": 0.066, "b": 0.065, "c": 0.058}, "O": {"a": 0.083, "b": 0.08, "c": 0.068}, "F": {"a": 0.09, "b": 0.094, "c": 0.078}}}, "structure": {"cell": {"a": 4.623, "b": 4.637, "c": 9.231, "beta": 90.21}, "sites": [["V", "2a", 0.211, 0, 0.0835], ["V", "2a", 0.2208, 0.9912, 0.7487], ["V", "2a", 0.2803, 0.0522, 0.4168], ["O", "2a", 0.0555, 0.1975, 0.9158], ["O", "2a", 0.0651, 0.2054, 0.2517], ["O", "2a", 0.435, 0.8427, 0.583], ["F", "2a", 0.0409, 0.2314, 0.5831], ["F", "2a", 0.4417, 0.7894, 0.9167], ["F", "2a", 0.4627, 0.8174, 0.2492]], "relaxed_in": "r²SCAN+U (U = 1 eV on V)", "starting_structure": "a calculated one from the Alexandria database"}, "ground_state": {"method": "r²SCAN+U", "program": "dft", "energy_above_hull_meV_per_atom": 6, "magnetic_order": "ferromagnetic"}, "notes_on_the_results": {"notes": ["The zone's boundary is listed only where a wave doubles the cell. The softest mode there has 62% of its kinetic energy on V, 21% on F and 17% on O, and moves the atoms mostly along a.", "The spectrum has no gap wider than 6 cm⁻¹.", "The forces are those of its calculated ferromagnetic order at 0 K.", "The remaining notes are on the crystal's structure and ground state.", "The crystal lies 6 meV per atom above another structure of this formula, one from our own calculations in space group Pmn2_1."]}, "run_times": {"this_property": ["r²SCAN+U single point, 244 runs (spin-polarised): from 58 s (18 atoms, 320 k-points) to 12 min (36 atoms, 160 k-points) on 16 vCPUs, summing to 17 h.", "PBEsol+U single point, 4 runs (18 atoms, spin-polarised): from 17 s (24 k-points, light settings) to 36 s (48 k-points) on 4 vCPUs (Intel Xeon), summing to 1.8 min.", "PBEsol+U single point, 2 runs (18 atoms, spin-polarised): 19 s (180 k-points) and 44 s (192 k-points) on 16 vCPUs (Intel Xeon).", "PBEsol+U search for the lowest filling of the orbitals, 2 runs (18 atoms, 18 k-points, spin-polarised, light settings): 21 to 91 s each on 4 vCPUs (Intel Xeon).", "PBEsol+U relaxation (18 atoms, 100 k-points, spin-polarised, 5 steps): 33 s on 16 vCPUs (Intel Xeon).", "PBEsol+U single point with band energies, 3 runs (18 atoms, 180 k-points, spin-polarised): from 24 s (bands at 157 k-points) to 31 s (bands at 35 k-points) on 16 vCPUs, summing to 86 s.", "PBEsol+U DFPT permittivity and Born charges with their ground state (18 atoms, 180 k-points, further k-points of its own for the field's response, spin-polarised): 3.6 min on 16 vCPUs (Intel Xeon).", "phonopy, phonon spectrum and thermal properties from given force constants (18 atoms): 13 s on 4 vCPUs (Intel Xeon).", "phonopy, phonon density of states from given force constants (18 atoms): 5 s on 4 vCPUs (Intel Xeon).", "phonopy, phonon dispersion from given force constants (18 atoms): 2 s on 4 vCPUs (Intel Xeon).", "Together these used 278 vCPU-hours."]}}